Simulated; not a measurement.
{"formula": "Fr2MoF5", "space_group": "P4/mmm", "property": "band gap", "method": {"name": "HSE06, without phonons or spin–orbit coupling", "program": "dft", "known_error": "In our one test on a magnet of a 4d or 5d metal HSE06's gap was about 2 eV wider than the measured one, and in 44 magnetic insulators of 3d metals it missed by 0.7 eV on average."}, "notes": ["Whether the gap is direct is judged in the zone of the magnetic cell, which is twice as large as the crystal's primitive cell and folds its bands.", "Excitations within a partly filled d shell can absorb light far below this gap.", "Spin–orbit coupling, which is left out, may change this gap.", "An atomic sphere holds only a third to three quarters of a 4d or 5d ion's spin.", "The remaining notes are on the crystal's structure and ground state.", "Nearly all the compounds of Fr from which the hull is built are copies of like elements' compounds, so a missing competing phase is likelier than usual.", "The gap in r²SCAN+U may be too narrow, but a U on Mo or W can also open a gap in a crystal that is really a metal.", "r²SCAN+U can choose the wrong magnetic order, or give one to a crystal that really has none."], "structure": {"cell": {"a": 6.821, "c": 4.194}, "sites": [["Fr", "2e", 0, 0.5, 0.5], ["Mo", "1a", 0, 0, 0], ["F", "1b", 0, 0, 0.5], ["F", "4j", 0.2126, 0.2126, 0]], "relaxed_in": "r²SCAN+U (U = 2.7 eV on Mo)", "starting_structure": "a guess, made by putting other elements into another crystal's structure, with its cell estimated from like compounds, by learned potentials and a fit to DFT's volumes"}, "values": {"band_gap_eV": 3.62, "gap_type": "indirect", "least_direct_gap_eV": 3.66, "band_gap_with_spin_orbit_eV": null, "sizes_of_the_largest_moments_within_atomic_spheres_μB": {"Mo": 1.72}}, "ground_state": {"method": "r²SCAN+U", "program": "dft", "energy_above_hull_meV_per_atom": 0, "band_gap_eV": 3.81, "band_gap_with_spin_orbit_eV": 3.8, "magnetic_order": "antiferromagnetic"}, "notes_on_the_results": {"notes": ["HSE06 with spin–orbit coupling isn't set up here for magnets. The change that the coupling makes in r²SCAN+U would leave a gap of 3.61 eV, but what it does to this partly filled shell there needn't hold in HSE06."]}, "run_times": {"this_property": ["HSE06 single point with band energies (16 atoms, 2×2×2 k-mesh, bands at 1 k-point, spin-polarised): 23 s on 32 vCPUs (Intel Xeon).", "PBEsol+U single point (16 atoms, 2×2×2 k-mesh, spin-polarised): 11 s on 4 vCPUs (Intel Xeon).", "HSE06 single point (16 atoms, 2×2×2 k-mesh, spin-polarised): 14 s on 16 vCPUs (Intel Xeon).", "Together these used 17 vCPU-minutes."]}}